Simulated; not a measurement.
{"formula": "Mn(H2PO4)2·2H2O", "space_group": "P2_1/c", "property": "relaxed structure and formation energy", "method": {"name": "r²SCAN+U+rVV10 (U = 1.7 eV on Mn)", "program": "dft", "known_error": "On oxides and halides with a U in our tests, it missed measured formation enthalpies by 0.03 eV per atom and volumes by 2% on average. Its competing phases and elements may have used one too. Put on one zero, their energies agreed within 0.13 meV per atom in nine of ten, but about one magnetic run in fifty ended in another state."}, "notes": ["The hull is built from a list of measured and predicted phases of these elements, in the same method. Most of those were relaxed by a learned potential and then loosely by DFT, which in a few left the potential's cell as it was.", "The energies of the metals with a U, and of O₂, F₂ and Cl₂, each have a shift that is fitted to measured formation enthalpies.", "The formation energy leaves out zero-point energy, which matters with so much hydrogen.", "A label such as H1 counts that element's sites, in the structure's order.", "The formation energy is relative to Mn's fitted energy, H₂ molecules, black P (measured enthalpies usually start from red P or else from white P, which lies higher) and O₂'s fitted energy.", "Our list of phases has no other structure of this formula, so none was compared.", "In our tests on oxides of divalent Mn or Ni, the gap in r²SCAN with a U was mostly too narrow, by up to 1.8 eV.", "r²SCAN+U+rVV10 can choose the wrong magnetic order, or give one to a crystal that really has none."], "values": {"formation_energy_eV_per_atom": -1.679, "energy_above_hull_meV_per_atom": 0, "band_gap_eV": 4.57, "gap_is_direct": false, "least_direct_gap_eV": 4.59, "density_g_per_cm3": 2.47, "volume_Å3_per_atom": 9.12, "magnetic_order": "antiferromagnetic", "kind_of_order_is_decided_in_this_method": true, "net_moment_μB_per_formula_unit": 0.0, "dimensions_of_bonding": 2, "is_polar": false, "nearest_neighbours_Å": {"H–O": 0.99, "P–O": 1.51, "Mn–O": 2.16}, "neighbours": {"Mn": "6 O (2 at 2.16, 2 at 2.20 and 2 at 2.21 Å) [MnO₆ octahedron, angles 87 to 93°]", "H1, H2, H3 and H4": "1 O at 0.99 to 1.01 Å, facing 1 O at 1.56 to 1.69 Å (O–H···O 162 to 173°)", "P": "4 O at 1.51 to 1.58 Å", "O1 and O3": "1 P at 1.51 to 1.52 Å and 1 Mn at 2.16 to 2.20 Å (P–O–Mn 130 to 140°)", "O2 and O4": "1 H at 1.00 to 1.01 Å and 1 P at 1.57 to 1.58 Å", "O5": "2 H at 0.99 and 1.00 Å (104° apart) and 1 Mn at 2.21 Å"}, "lowest_mixture_of_other_formulas": [{"formula": "(H3PO4)2·H2O", "space_group": "P2_1/c", "share_of_atoms": 0.543, "formation_energy_eV_per_atom": -1.584, "structure_is_from": "the Materials Project"}, {"formula": "Mn5(HPO4)2(PO4)2·4H2O", "space_group": "C2/c", "share_of_atoms": 0.371, "formation_energy_eV_per_atom": -1.928, "structure_is_from": "the Materials Project"}, {"formula": "H2O", "space_group": "R-3", "share_of_atoms": 0.086, "formation_energy_eV_per_atom": -1.085, "structure_is_from": "the Materials Project"}], "energy_above_that_mixture_meV_per_atom": -10}, "measured": ["The calculation began from the structure of COD 8104449 (Vasic et al., Zeitschrift für Kristallographie 173, 193, 1985).", "Measured: density 2.4 g/cm³."], "structure": {"cell": {"a": 5.261, "b": 10.183, "c": 8.67, "beta": 124.43}, "sites": [["Mn", "2a", 0, 0, 0], ["H", "4e", 0.1205, 0.2235, 0.5096], ["H", "4e", 0.4485, 0.609, 0.0945], ["H", "4e", 0.3962, 0.0458, 0.7194], ["H", "4e", 0.3849, 0.5772, 0.3223], ["P", "4e", 0.0959, 0.7157, 0.8383], ["O", "4e", 0.0232, 0.169, 0.8571], ["O", "4e", 0.1394, 0.17, 0.614], ["O", "4e", 0.1371, 0.6368, 0.3637], ["O", "4e", 0.4076, 0.6424, 0.9741], ["O", "4e", 0.4917, 0.0363, 0.2198]], "relaxed_in": "r²SCAN+U+rVV10 (U = 1.7 eV on Mn)", "before_relaxation": {"source": "a measured one from the Crystallography Open Database", "space_group": "P2_1/c", "cell": {"a": 5.377, "b": 10.17, "c": 8.71, "beta": 123.18}, "sites": [["Mn", "2a", 0, 0, 0], ["H", "4e", 0.131, 0.216, 0.532], ["H", "4e", 0.417, 0.639, 0.049], ["H", "4e", 0.4331, 0.042, 0.7431], ["H", "4e", 0.433, 0.574, 0.327], ["P", "4e", 0.0933, 0.7145, 0.8384], ["O", "4e", 0.0175, 0.1676, 0.8529], ["O", "4e", 0.1281, 0.1648, 0.6098], ["O", "4e", 0.1287, 0.6386, 0.3628], ["O", "4e", 0.3978, 0.6437, 0.9683], ["O", "4e", 0.4795, 0.0359, 0.2095]]}}, "notes_on_the_results": {"notes": ["DFT reaches this structure both by itself and after a learned potential has taken the relaxation's first steps. No distortion of lower symmetry was looked for, except any that an order of spins or orbitals brings, so the crystal may be unstable against one.", "Through its 6 O, Mn shares corners with 4 P. Through its 4 O, P shares corners with 2 Mn.", "The strongest bonds, judged by their lengths, form layers, and the shortest contact between those is H–O at 1.63 Å. Between atoms other than H it is O–O at 2.63 Å.", "The relaxed crystal is itself among the listed phases, one from the Materials Project, and the Materials Project or the COD lists a sample in its space group.", "Occupations of the d shells' natural orbitals, out of 1 for each spin, with U = 1.7 eV on Mn: Mn, majority 1.00 × 3, 0.99 × 2 and minority 0.08 × 2, 0.02 × 2, 0.01.", "The band gap is indirect, from the zone-boundary point k = (0.5, 0, −0.5) to Γ. The least direct gap lies at Γ. Here k is in the reciprocal axes of the conventional cell."]}, "run_times": {"relaxation_and_ground_state": ["The learned potential PET-OMat, first guess at the structure, which DFT may not use (42 atoms): 13 s on 4 vCPUs (AMD EPYC).", "r²SCAN+U+rVV10 single point, 11 runs (spin-polarised): from 10 s (42 atoms, 36 k-points, light settings) to 25 s (84 atoms, 18 k-points, light settings) on 16 vCPUs (AMD EPYC), summing to 2.8 min.", "r²SCAN+U+rVV10 relaxation, 4 runs (42 atoms, spin-polarised): from 20 s (18 k-points, 9 steps) to 43 s (36 k-points, 11 steps) on 16 vCPUs (AMD EPYC), summing to 2.1 min.", "r²SCAN+U+rVV10 single point with band energies, 3 runs (42 atoms, 108 k-points, spin-polarised): from 30 s (bands at 15 k-points) to 59 s (bands at 106 k-points) on 16 vCPUs (AMD EPYC), summing to 2.3 min.", "Together these used 1.9 vCPU-hours."]}}